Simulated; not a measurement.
{"formula": "Hf3Ni4P4", "space_group": "Immm", "property": "Bader charges", "method": {"name": "r²SCAN, with Bader's analysis of the density", "program": "our DFT code", "known_error": "In our tests on over 100 crystals, our DFT code's and VASP's mean charges of an element differed by 0.01 e in the median, and by about 0.3 e at most, in perchlorates, where our DFT code's match a calculation with all the electrons."}, "notes": ["Sites are numbered by element in the order of the structure's list, and are given only where an element's atoms differ by 0.05 e or more.", "A Bader charge is not an oxidation state: in a salt it's usually smaller, and in an alloy it also counts how the atoms share the space.", "Our own script averages the atoms' charges, and gives any maximum of the density on a bond between two like atoms of a non-metal or metalloid to those atoms.", "Electrons between the atoms, as in an electride, count as an atom's unless the density has a maximum there.", "The values leave out spin–orbit coupling."], "values": {"mean_charges_e": {"Hf": 1.73, "Ni": -0.08, "P": -1.21}, "charges_of_unlike_sites_e": {"Hf1": 1.82, "Hf2": 1.68, "P1": -1.43, "P2": -0.99}, "mean_basin_volumes_Å3": {"Hf": 12.5, "Ni": 11.1, "P": 16.6}}, "structure": {"cell": {"a": 3.598, "b": 6.72, "c": 12.271}, "sites": [["Hf", "2a", 0, 0, 0], ["Hf", "4j", 0.5, 0, 0.3805], ["Ni", "8l", 0, 0.3077, 0.3238], ["P", "4h", 0, 0.2158, 0.5], ["P", "4i", 0, 0, 0.2202]], "relaxed_in": "r²SCAN", "starting_structure": "a calculated one from the Alexandria database"}, "ground_state": {"method": "r²SCAN", "program": "our DFT code", "energy_above_hull_meV_per_atom": 86, "magnetic_order": "none"}, "run_times": {"this_property": ["Our DFT code, r²SCAN single point with Bader charges (11 atoms, 648 k-points): 79 s on 4 vCPUs (Intel Xeon)."]}}